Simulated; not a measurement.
{"material": "amorphous LuPrO₃ on monolayer WS₂", "family": "amorphous insulators on monolayer channels", "design": {"channel": "WS2", "host": "Lu", "guest": "Pr", "share": 0.5, "nitrogen": 0}, "what": "one cell of amorphous LuPrO₃", "formula": "Lu19Pr19O57", "method": "Quenched from the melt with the learned potential PET-MAD, which also gave the vibrations, and relaxed with its cell in r²SCAN (our DFT code). The gap with vibrations is from one snapshot, so its difference from the gap at rest is noisy. A gap is at Γ. It passes over one filled level for every 20 anions, and up to as many empty ones that are spread over fewer than ten atoms. The optical permittivity is from r²SCAN in VASP.", "check_against_measurements": {"summary": "This method failed its check, against 20 barriers for holes by photoemission on MoS₂ and WS₂ of one or more layers. A change of insulator was 1.31 eV off (root mean square), where 0.5 was allowed and predicting no change gives 1.28. The values were 1.0 eV off, and the worst, one each of TiO₂ and ZnO, 2.5 eV. Three changes of channel on silica were 0.95 eV off, against 0.57. Six conduction edges by internal photoemission were from 0.4 eV too low to 1.4 eV too high. These figures are from before hydrogen was tethered to the anions in the melt. The channel's gap, which the barrier for electrons subtracts, is unchecked, as are the density, the permittivity and the bonds.", "properties": {}}, "known_limit": "Where our DFT code holds a lanthanide's 4f shell in the core, it uses pslibrary's PAW files with an added f projector. That projector was set by agreement with VASP, so a repeat in VASP isn't wholly independent.", "caveats": ["The learned potential treated Pr as La. DFT has Pr with its 4f shell in the core, so the edges leave out any 4f levels.", "By our own rule, a cell is partly crystallised if its cations' strongest Bragg peak is over half a perfect crystal's. Glassy ones have 0.15 to 0.4 of it, and some lie between.", "The hybrid's gaps of these glasses can miss those of real films by about 2 eV either way. Silica's is 9.9 eV against a measured 8.9 (Afanas'ev and Stesmans, 2000)."], "quench_ps": 13.8, "partly_crystallised": false, "density_g_cm3": 8.016, "optical_permittivity_zz": 4.056, "gap_ev": {"r2scan": 3.69, "hse06": 4.713, "dielectric_dependent_pbe0": 5.415, "dielectric_dependent_pbe0_with_vibrations": 5.13}, "cations": {"Lu": {"anions_around": 5.895, "median_bond_angstrom": 2.222}, "Pr": {"anions_around": 6.947, "median_bond_angstrom": 2.453}}, "largest_force_left_ev_angstrom": 0.245, "structure_from_learned_potential": {"lattice_angstrom": [[11.507, 0.0, 0.0], [0.0, 11.507, 0.0], [0.0, 0.0, 11.507]], "sites_fractional": [["Pr", 0.1955, 0.3773, 0.7992], ["Lu", 0.9191, 0.7986, 0.2514], ["O", 0.7992, 0.4299, 0.9785], ["Lu", 0.7938, 0.7688, 0.5173], ["O", 0.3495, 0.7196, 0.5783], ["O", 0.2985, 0.2105, 0.5088], ["O", 0.1018, 0.4335, 0.618], ["Lu", 0.4617, 0.2602, 0.6036], ["O", 0.8438, 0.647, 0.3738], ["Pr", 0.1535, 0.7921, 0.4361], ["O", 0.5431, 0.1054, 0.5408], ["O", 0.8223, 0.8127, 0.9205], ["Lu", 0.9157, 0.0389, 0.496], ["O", 0.5668, 0.4675, 0.8347], ["O", 0.0839, 0.7148, 0.2476], ["O", 0.7423, 0.824, 0.2031], ["O", 0.8265, 0.029, 0.8179], ["O", 0.8064, 0.1838, 0.5787], ["O", 0.085, 0.3348, 0.9649], ["Pr", 0.1602, 0.3359, 0.4011], ["Lu", 0.9379, 0.8795, 0.7752], ["O", 0.8576, 0.087, 0.3227], ["Pr", 0.1786, 0.9029, 0.0547], ["O", 0.8406, 0.4727, 0.6341], ["Pr", 0.4407, 0.5835, 0.9731], ["O", 0.3635, 0.2578, 0.7617], ["Pr", 0.4507, 0.8991, 0.5565], ["O", 0.0934, 0.8637, 0.8727], ["O", 0.4851, 0.5663, 0.2032], ["Pr", 0.2631, 0.5946, 0.2159], ["Lu", 0.2423, 0.5579, 0.5656], ["Pr", 0.5267, 0.8643, 0.8962], ["Pr", 0.4843, 0.3974, 0.3176], ["Pr", 0.985, 0.1581, 0.8907], ["O", 0.1275, 0.103, 0.0344], ["O", 0.6468, 0.6526, 0.5306], ["O", 0.6036, 0.389, 0.5794], ["Lu", 0.1756, 0.0764, 0.6015], ["O", 0.0507, 0.178, 0.5021], ["O", 0.9495, 0.8602, 0.4209], ["O", 0.1501, 0.1907, 0.2561], ["Lu", 0.9501, 0.3086, 0.5865], ["Lu", 0.6877, 0.0644, 0.6819], ["Pr", 0.6563, 0.0696, 0.3769], ["O", 0.1154, 0.6946, 0.6208], ["O", 0.3434, 0.987, 0.1708], ["O", 0.5761, 0.9218, 0.7188], ["Lu", 0.2147, 0.2874, 0.0923], ["O", 0.0258, 0.9659, 0.633], ["O", 0.5116, 0.1878, 0.2751], ["O", 0.6243, 0.6797, 0.003], ["O", 0.5948, 0.2436, 0.032], ["O", 0.9301, 0.3009, 0.7701], ["Pr", 0.2511, 0.7752, 0.7658], ["Pr", 0.5006, 0.5724, 0.6495], ["Pr", 0.6914, 0.6284, 0.1881], ["O", 0.289, 0.5481, 0.7484], ["O", 0.0926, 0.4525, 0.1708], ["O", 0.3373, 0.926, 0.9181], ["O", 0.8881, 0.6012, 0.1386], ["O", 0.5919, 0.2084, 0.7656], ["Lu", 0.7417, 0.313, 0.1051], ["Pr", 0.7472, 0.4735, 0.4581], ["Lu", 0.4835, 0.1113, 0.1071], ["Lu", 0.4391, 0.8378, 0.2115], ["Pr", 0.7745, 0.6356, 0.8778], ["O", 0.3089, 0.3669, 0.2485], ["O", 0.9739, 0.9368, 0.1395], ["O", 0.3837, 0.4463, 0.5106], ["O", 0.864, 0.1753, 0.0778], ["O", 0.944, 0.4027, 0.4119], ["O", 0.3317, 0.4128, 0.9774], ["O", 0.982, 0.576, 0.8626], ["O", 0.6918, 0.4146, 0.255], ["Lu", 0.9916, 0.5462, 0.2969], ["Lu", 0.9855, 0.5801, 0.6819], ["Lu", 0.9785, 0.479, 0.0183], ["Pr", 0.3275, 0.0949, 0.3427], ["O", 0.3603, 0.1839, 0.9956], ["O", 0.1595, 0.5532, 0.3968], ["O", 0.5763, 0.9592, 0.0774], ["O", 0.8632, 0.7276, 0.6853], ["O", 0.7464, 0.9487, 0.5309], ["O", 0.3104, 0.9747, 0.6916], ["Lu", 0.9909, 0.112, 0.1967], ["Lu", 0.2988, 0.0897, 0.8431], ["O", 0.3201, 0.7553, 0.3185], ["Lu", 0.4773, 0.3064, 0.8996], ["O", 0.1488, 0.1616, 0.7689], ["Pr", 0.7813, 0.956, 0.0475], ["Pr", 0.7318, 0.3497, 0.763], ["O", 0.4514, 0.7074, 0.8099], ["O", 0.5034, 0.9383, 0.3572], ["O", 0.3375, 0.7347, 0.0717], ["O", 0.2484, 0.9649, 0.4636]]}, "structure_after_r2scan": {"lattice_angstrom": [[11.832, 0.368, 0.264], [0.368, 11.244, -0.486], [0.264, -0.486, 10.804]], "sites_fractional": [["Pr", 0.2186, 0.3963, 0.7823], ["Lu", 0.9282, 0.8067, 0.1735], ["O", 0.7662, 0.4774, 0.0181], ["Lu", 0.7585, 0.7605, 0.4907], ["O", 0.381, 0.7106, 0.5437], ["O", 0.2873, 0.1769, 0.4961], ["O", 0.1072, 0.42, 0.6058], ["Lu", 0.4557, 0.2353, 0.556], ["O", 0.8043, 0.616, 0.3532], ["Pr", 0.0905, 0.7928, 0.4329], ["O", 0.5357, 0.0899, 0.6461], ["O", 0.8734, 0.8085, 0.9313], ["Lu", 0.8896, 0.0281, 0.5003], ["O", 0.5532, 0.4759, 0.8298], ["O", 0.1075, 0.7911, 0.2101], ["O", 0.7469, 0.8405, 0.1861], ["O", 0.8739, 0.0284, 0.8102], ["O", 0.8127, 0.1942, 0.6186], ["O", 0.1014, 0.3914, 0.9598], ["Pr", 0.1602, 0.3178, 0.3915], ["Lu", 0.9742, 0.8571, 0.7589], ["O", 0.8092, 0.1124, 0.3463], ["Pr", 0.1725, 0.9313, 0.063], ["O", 0.8635, 0.4251, 0.5763], ["Pr", 0.4483, 0.6098, 0.9761], ["O", 0.3727, 0.2627, 0.7533], ["Pr", 0.513, 0.8773, 0.6406], ["O", 0.1081, 0.8973, 0.8724], ["O", 0.4949, 0.6281, 0.2132], ["Pr", 0.183, 0.6024, 0.1418], ["Lu", 0.2448, 0.5806, 0.5311], ["Pr", 0.5111, 0.9033, 0.0029], ["Pr", 0.4565, 0.4504, 0.2941], ["Pr", 0.0022, 0.1612, 0.9007], ["O", 0.1763, 0.1357, 0.9788], ["O", 0.6454, 0.6893, 0.6241], ["O", 0.5977, 0.3622, 0.5775], ["Lu", 0.18, 0.0489, 0.5779], ["O", 0.0363, 0.1536, 0.4724], ["O", 0.9127, 0.8586, 0.3766], ["O", 0.1506, 0.1467, 0.23], ["Lu", 0.982, 0.2804, 0.6299], ["Lu", 0.7007, 0.0803, 0.7261], ["Pr", 0.6422, 0.9854, 0.3258], ["O", 0.1146, 0.7038, 0.6481], ["O", 0.4427, 0.9131, 0.2194], ["O", 0.6485, 0.9297, 0.8351], ["Lu", 0.2248, 0.2963, 0.0831], ["O", 0.0328, 0.9449, 0.5937], ["O", 0.5082, 0.1578, 0.3593], ["O", 0.6123, 0.7166, 0.0035], ["O", 0.5354, 0.348, 0.0901], ["O", 0.916, 0.3248, 0.8222], ["Pr", 0.2691, 0.7789, 0.7837], ["Pr", 0.4971, 0.5573, 0.6434], ["Pr", 0.6909, 0.6345, 0.1779], ["O", 0.3057, 0.5631, 0.7266], ["O", 0.1301, 0.421, 0.2163], ["O", 0.3385, 0.9415, 0.9325], ["O", 0.9628, 0.6074, 0.1253], ["O", 0.665, 0.2384, 0.8746], ["Lu", 0.718, 0.3196, 0.0777], ["Pr", 0.7544, 0.3168, 0.4295], ["Lu", 0.4912, 0.1912, 0.1557], ["Lu", 0.4055, 0.7694, 0.352], ["Pr", 0.7288, 0.7188, 0.8225], ["O", 0.3361, 0.2866, 0.2426], ["O", 0.9698, 0.9805, 0.1171], ["O", 0.3693, 0.4288, 0.4931], ["O", 0.8675, 0.2007, 0.0788], ["O", 0.9395, 0.3313, 0.3256], ["O", 0.3317, 0.433, 0.994], ["O", 0.8842, 0.5669, 0.8008], ["O", 0.668, 0.4031, 0.2658], ["Lu", 0.9565, 0.51, 0.2934], ["Lu", 0.9707, 0.5742, 0.6195], ["Lu", 0.9388, 0.4868, 0.9546], ["Pr", 0.3195, 0.0659, 0.3114], ["O", 0.4083, 0.1668, 0.99], ["O", 0.0614, 0.5805, 0.4289], ["O", 0.6219, 0.058, 0.1148], ["O", 0.8738, 0.7436, 0.6346], ["O", 0.7327, 0.9539, 0.5538], ["O", 0.3107, 0.9615, 0.6819], ["Lu", 0.9623, 0.1498, 0.2398], ["Lu", 0.3066, 0.0968, 0.8373], ["O", 0.2839, 0.6211, 0.3302], ["Lu", 0.4853, 0.3127, 0.8981], ["O", 0.1295, 0.1866, 0.7274], ["Pr", 0.7936, 0.9927, 0.0096], ["Pr", 0.7386, 0.3888, 0.7535], ["O", 0.4703, 0.7405, 0.8062], ["O", 0.57, 0.8227, 0.4237], ["O", 0.2739, 0.72, 0.0013], ["O", 0.2524, 0.9132, 0.4151]]}, "run_times": ["r²SCAN and HSE06 on the channel in our DFT code, 2 runs (3 to 12 atoms): 22 to 28 s each on 16 vCPUs (AMD EPYC, Intel Xeon).", "melt, quench and vibrations of the glass with PET-MAD, 6 runs (95 atoms): 1,451 to 1,990 s each on 4 vCPUs (AMD EPYC).", "r²SCAN relaxation of the glass in our DFT code, 6 runs (95 atoms): 149 to 1,392 s each on 16 vCPUs (AMD EPYC, Intel Xeon).", "levels of the glass in our DFT code, once with HSE06 and twice with dielectric-dependent PBE0, 6 runs (95 atoms): 384 to 648 s each on 16 vCPUs (AMD EPYC).", "melt and quench of the film with PET-MAD, 16 runs (117 atoms): 1,520 to 2,003 s each on 4 vCPUs (AMD EPYC).", "relaxation of the sheet on the film with PET-MAD and D3, 16 runs (153 atoms): 268 to 1,030 s each on 4 vCPUs (AMD EPYC, Intel Xeon).", "r²SCAN+rVV10 relaxation of the stack in our DFT code, 15 runs (153 atoms): 112 to 202 s each on 16 vCPUs (AMD EPYC).", "r²SCAN+rVV10 relaxation of the stack in our DFT code, with no result as it stopped with an error, 2 runs: 18 s each on 16 vCPUs (AMD EPYC)."]}